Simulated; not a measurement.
{"formula": "PtGeSe", "space_group": "Pca2_1", "property": "point defect", "of": {"defect": "Pt vacancy"}, "method": {"name": "HSE06 supercell at one k-point, with the atoms held where r²SCAN left them after a search in PBEsol, and corrected for its size", "program": "VASP 6.6.1, with our DFT code for the band gap and the permittivities, our DFT code for the step to the valence-band top, and pydefect 0.10.1 for the correction", "known_error": "This sort of defect wasn't checked systematically, but donors' levels deeper than 0.1 eV were 0.3 eV from measured ones on average, and anion vacancies' 0.5 eV. Any check of this hybrid's levels against measurement, here or in the notes, used r²SCAN's step from the supercell's highest filled level to the valence-band top. None was repeated with the hybrid's own step, which is used here. That step is calculated in our DFT code, and is taken to be the same in VASP."}, "notes": ["Charges from +4 to −4 were calculated, in a supercell of 48 atoms whose images lie 10.5 Å apart. There, at one mean-value k-point, away from Γ, VASP relaxed 27 defect structures with PBEsol, and then, with r²SCAN, the best at each charge that the defect held. A relaxation stops, often at its first step in the second functional, once it is predicted to gain under 4 meV more in the first or 8 meV in the second, and that gain is counted. One that runs out of steps may have up to 50 meV left. The size correction (after Kumagai and Oba) uses a static permittivity of 23 to 26 by axis."], "caution": "Some of these results are doubtful; see the notes after them.", "structure": {"cell": {"a": 6.054, "b": 6.111, "c": 6.025}, "sites": [["Pt", "4a", -0.0095, 0.2605, 0], ["Ge", "4a", 0.1177, 0.6253, 0.1212], ["Se", "4a", 0.1166, 0.1368, 0.3886]], "relaxed_in": "r²SCAN", "starting_structure": "a measured one from the Crystallography Open Database"}, "values": {"host_band_gap_eV": 0.85, "stable_charges": [2, 0], "further_charges_may_be_stable": true, "transition_levels": [{"charges": "+2/0", "above_valence_band_eV": 0.46, "below_conduction_band_eV": 0.39}]}, "ground_state": {"method": "r²SCAN", "program": "our DFT code", "energy_above_hull_meV_per_atom": 0, "magnetic_order": "none"}, "notes_on_the_results": {"notes": ["VASP then ran HSE06 on seven of the defect's structures and on the perfect cell, with the atoms held. Those are the states that were stable in r²SCAN or might become so, and the hybrid hasn't tested any other charge. The valence-band top is the perfect cell's highest level, moved by HSE06's own step from its k-point to the true top, and the gap of 0.9 eV is HSE06's by our DFT code. These values leave out spin–orbit coupling, which hardly changes the ground state's gap. The step from the perfect cell's highest filled level to the valence-band top is 0.39 eV, by two HSE06 runs in our DFT code on r²SCAN's structures: the perfect supercell at its one k-point, and the crystal's own cell on a k-mesh. Having only one k-point shifts that level, usually downwards through the exact exchange, and counting the step from it cancels that error.", "A charge of −1 isn't counted, since its last carriers may belong to the host, and stay near the defect only in so small a cell. But it may be a real state of the defect.", "As the Fermi level rises through the gap, the defect's charge seems to go from +2 to 0, then −1. (+2/0) lies 0.46 eV above the valence-band top and 0.39 eV below the conduction-band bottom. It takes more than one electron at once, but there the charge +1 lies 0.09 eV higher, so near that a negative U isn't shown. (0/−1) isn't settled, and came out 0.84 eV above the valence-band top and 0.02 eV below the conduction-band bottom.", "Counting from the valence-band top, the study from r²SCAN's energies, in the same gap, has (+2/0) at 0.39 eV.", "At a charge of 0, its 3 nearest Ge (at first 2.47 Å away) move by up to 0.4 Å outwards, and its 3 nearest Se (at first 2.58 to 2.60 Å away) move about 0.05 Å inwards. At a charge of −1, with one unpaired electron and 42% of the atoms' spin on one Ge and two Pt, its 3 nearest Ge (at first 2.47 Å away) move by under 0.05 Å on average, and its 3 nearest Se (at first 2.58 to 2.60 Å away) move about 0.05 Å inwards. At a charge of +2, its 3 nearest Ge (at first 2.47 Å away) move about 0.5 Å outwards, and its 3 nearest Se (at first 2.58 to 2.60 Å away) move about 0.05 Å inwards.", "The remaining notes are on the crystal's structure and ground state.", "At its size, the gap in r²SCAN is typically 20 to 40% too narrow, by our tests, and can be under half the real one."]}, "run_times": {"this_property": ["Our DFT code, HSE06 single point with band energies (12 atoms, 5×5×5 k-mesh, bands at 6 k-points): 4.4 min on 16 vCPUs (AMD EPYC).", "Our DFT code, HSE06 single point (12 atoms, 5×5×5 k-mesh): 2.8 min on 16 vCPUs (AMD EPYC).", "Our DFT code, r²SCAN single point with band energies (12 atoms, 5×5×5 k-mesh, bands at 4 k-points): 18 s on 4 vCPUs (AMD EPYC).", "Our DFT code, r²SCAN DFPT Γ-point phonons, permittivity and Born charges with their ground state (12 atoms, 96 k-points, 8×8×8 k-mesh for the density and further k-points of its own for the field's response): 3.2 min on 16 vCPUs (AMD EPYC).", "pydefect, finite-size charge corrections, 38 runs: 2 to 3 s each on 4 vCPUs, summing to 77 s.", "Our DFT code, HSE06 single point of the perfect supercell for the step to the valence-band top (48 atoms, 1 k-point): 28 s on 16 vCPUs (Intel Xeon).", "Our DFT code, HSE06 single point with band edges for the step to the valence-band top (12 atoms, 64 k-points): 49 s on 16 vCPUs (Intel Xeon).", "Its runs, timed or not, include those on the perfect crystal, and the semilocal search for the defect's structures."]}}